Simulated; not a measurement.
{"material": "amorphous La₀.₇Al₀.₃O₁.₅ on SiGe₃", "family": "amorphous insulators on silicon, germanium and other cubic channels", "design": {"channel": "SiGe3", "host": "La", "guest": "Al", "share": 0.3, "nitrogen": 0}, "what": "one cell of amorphous La₀.₇Al₀.₃O₁.₅", "formula": "Al12La28O60", "method": "Quenched from the melt with the learned potential PET-MAD, which also gave the vibrations, and relaxed with its cell in r²SCAN (our DFT code). The gap with vibrations is from one snapshot, so its difference from the gap at rest is noisy. A gap is at Γ. It passes over one filled level for every 20 anions, and up to as many empty ones that are spread over fewer than ten atoms. The optical permittivity is from r²SCAN in VASP.", "check_against_measurements": {"summary": "This method failed its check, against internal photoemission from one group on 12 channels and photoemission from seven groups on silicon. Between channels, a change in the insulator's conduction edge over the channel's valence edge was 0.68 eV off (root mean square), where 0.5 was allowed and predicting no change gives 0.70. A change of insulator was 0.69 eV off for electrons, against 0.64, and 0.87 for holes, against 0.92. Without silica, both were about twice as far off as predicting no change. Against internal photoemission, the conduction edges of insulators other than silica lay 0.5 eV too low on silicon, on average, and 0.5 eV too high on germanium. Barriers for holes were 0.7 eV too high on average, and Al₂O₃'s and HfO₂'s on silicon 0.9 to 2.3 eV too high. Nine of the alloy channels weren't compared, SiGe among them. The channel's gap, which the barrier for electrons subtracts, is unchecked, as are the density, the permittivity and the bonds.", "properties": {}}, "caveats": ["By our own rule, a cell is partly crystallised if its cations' strongest Bragg peak is over half a perfect crystal's. Glassy ones have 0.15 to 0.4 of it, and some lie between.", "The hybrid's gaps of these glasses can miss those of real films by about 2 eV either way. Silica's is 9.9 eV against a measured 8.9 (Afanas'ev and Stesmans, 2000)."], "quench_ps": 13.8, "partly_crystallised": false, "density_g_cm3": 5.344, "optical_permittivity_zz": 3.761, "gap_ev": {"r2scan": 4.074, "hse06": 5.131, "dielectric_dependent_pbe0": 6.011, "dielectric_dependent_pbe0_with_vibrations": 5.779}, "cations": {"Al": {"anions_around": 4.0, "median_bond_angstrom": 1.765}, "La": {"anions_around": 6.5, "median_bond_angstrom": 2.48}}, "largest_force_left_ev_angstrom": 0.048, "structure_from_learned_potential": {"lattice_angstrom": [[11.682, 0.0, 0.0], [0.0, 11.682, 0.0], [0.0, 0.0, 11.682]], "sites_fractional": [["O", 0.2015, 0.0318, 0.2938], ["Al", 0.6042, 0.9926, 0.2933], ["La", 0.4465, 0.9212, 0.7754], ["Al", 0.711, 0.1973, 0.4139], ["O", 0.7239, 0.1175, 0.8113], ["O", 0.4112, 0.7089, 0.0882], ["O", 0.2795, 0.2783, 0.623], ["Al", 0.0676, 0.4444, 0.267], ["Al", 0.7199, 0.0741, 0.954], ["La", 0.39, 0.4403, 0.7402], ["O", 0.9018, 0.9144, 0.3852], ["O", 0.9505, 0.4761, 0.1783], ["La", 0.315, 0.9652, 0.4614], ["La", 0.9034, 0.3742, 0.4538], ["O", 0.3338, 0.7358, 0.842], ["O", 0.1396, 0.8212, 0.5254], ["O", 0.9627, 0.9309, 0.8687], ["O", 0.5865, 0.3762, 0.8058], ["La", 0.529, 0.3578, 0.2926], ["O", 0.8541, 0.1864, 0.3724], ["La", 0.7512, 0.5538, 0.2513], ["Al", 0.8557, 0.87, 0.2475], ["O", 0.7238, 0.6051, 0.744], ["O", 0.3962, 0.8367, 0.5912], ["O", 0.4039, 0.3317, 0.1412], ["La", 0.5154, 0.7346, 0.4657], ["O", 0.2387, 0.9409, 0.8027], ["La", 0.2575, 0.6993, 0.6299], ["O", 0.9015, 0.3795, 0.9018], ["La", 0.0156, 0.086, 0.4032], ["O", 0.4929, 0.9666, 0.1941], ["O", 0.6352, 0.8248, 0.6899], ["La", 0.7602, 0.9473, 0.5472], ["O", 0.1634, 0.8235, 0.0115], ["O", 0.7176, 0.9196, 0.221], ["O", 0.3498, 0.2808, 0.3907], ["O", 0.0493, 0.5158, 0.4016], ["La", 0.277, 0.8843, 0.1614], ["O", 0.4418, 0.113, 0.8272], ["O", 0.5638, 0.7013, 0.8877], ["O", 0.2121, 0.4589, 0.2328], ["La", 0.2542, 0.4371, 0.0277], ["La", 0.0619, 0.9379, 0.6813], ["O", 0.924, 0.0598, 0.5973], ["La", 0.246, 0.2146, 0.2194], ["O", 0.0927, 0.1643, 0.759], ["Al", 0.2007, 0.8073, 0.8701], ["O", 0.8214, 0.3636, 0.637], ["O", 0.1986, 0.5089, 0.6771], ["Al", 0.4237, 0.668, 0.9431], ["O", 0.6012, 0.9104, 0.4213], ["O", 0.8068, 0.5689, 0.4588], ["La", 0.0272, 0.5368, 0.8057], ["O", 0.8963, 0.8103, 0.6205], ["O", 0.0618, 0.2938, 0.2971], ["O", 0.1161, 0.556, 0.9672], ["O", 0.3271, 0.3174, 0.8843], ["O", 0.9421, 0.9004, 0.1264], ["O", 0.6613, 0.398, 0.1056], ["La", 0.6679, 0.475, 0.5872], ["O", 0.7514, 0.9235, 0.9654], ["O", 0.8967, 0.6429, 0.9097], ["O", 0.1637, 0.7226, 0.2262], ["O", 0.1058, 0.7367, 0.7732], ["O", 0.5055, 0.6097, 0.6498], ["La", 0.6077, 0.8062, 0.08], ["La", 0.5753, 0.1906, 0.6992], ["La", 0.5224, 0.3049, 0.9834], ["La", 0.0215, 0.6956, 0.092], ["O", 0.5987, 0.1195, 0.0299], ["Al", 0.3929, 0.2387, 0.5283], ["La", 0.733, 0.5152, 0.9325], ["O", 0.3208, 0.5894, 0.4673], ["Al", 0.1499, 0.2009, 0.626], ["O", 0.6974, 0.1383, 0.5514], ["Al", 0.4754, 0.0364, 0.0597], ["O", 0.4768, 0.9163, 0.9712], ["O", 0.8797, 0.7197, 0.2632], ["Al", 0.5968, 0.6865, 0.7408], ["La", 0.2118, 0.4283, 0.4863], ["O", 0.6959, 0.3505, 0.4072], ["La", 0.3319, 0.6236, 0.2685], ["O", 0.052, 0.29, 0.5563], ["O", 0.6096, 0.1424, 0.3185], ["O", 0.3758, 0.8056, 0.3412], ["O", 0.335, 0.0896, 0.0724], ["O", 0.433, 0.1005, 0.5623], ["O", 0.8599, 0.1137, 0.0089], ["La", 0.97, 0.716, 0.4479], ["O", 0.4124, 0.5199, 0.9306], ["O", 0.5506, 0.5633, 0.3266], ["O", 0.4953, 0.3422, 0.5746], ["La", 0.8911, 0.2098, 0.7343], ["La", 0.8253, 0.792, 0.8058], ["Al", 0.9012, 0.9665, 0.9997], ["O", 0.7192, 0.6444, 0.084], ["La", 0.2456, 0.1379, 0.8928], ["O", 0.135, 0.2623, 0.0454], ["O", 0.1651, 0.0739, 0.5474], ["La", 0.9417, 0.294, 0.0705]]}, "structure_after_r2scan": {"lattice_angstrom": [[11.804, -0.267, 0.166], [-0.267, 11.742, -0.386], [0.166, -0.386, 11.618]], "sites_fractional": [["O", 0.2081, 0.0356, 0.2917], ["Al", 0.6069, 0.9853, 0.2989], ["La", 0.4414, 0.9102, 0.7857], ["Al", 0.7236, 0.1996, 0.4126], ["O", 0.7235, 0.1039, 0.7952], ["O", 0.3989, 0.7062, 0.0879], ["O", 0.2829, 0.2845, 0.618], ["Al", 0.0732, 0.4463, 0.2769], ["Al", 0.7235, 0.0618, 0.9368], ["La", 0.3955, 0.4401, 0.7386], ["O", 0.8959, 0.9174, 0.3821], ["O", 0.948, 0.4553, 0.2011], ["La", 0.3076, 0.9618, 0.4649], ["La", 0.9121, 0.3832, 0.4581], ["O", 0.3073, 0.7412, 0.8384], ["O", 0.1377, 0.8278, 0.5252], ["O", 0.9733, 0.9278, 0.8727], ["O", 0.5872, 0.3661, 0.819], ["La", 0.54, 0.3573, 0.2928], ["O", 0.8675, 0.1943, 0.3719], ["La", 0.7513, 0.5528, 0.2456], ["Al", 0.8497, 0.8664, 0.244], ["O", 0.7137, 0.6139, 0.7598], ["O", 0.3857, 0.8376, 0.5971], ["O", 0.4097, 0.3554, 0.1458], ["La", 0.5145, 0.738, 0.4783], ["O", 0.2259, 0.9412, 0.8005], ["La", 0.2413, 0.7005, 0.628], ["O", 0.899, 0.3635, 0.895], ["La", 0.0183, 0.0871, 0.4021], ["O", 0.4955, 0.9664, 0.1991], ["O", 0.6274, 0.8203, 0.6714], ["La", 0.7598, 0.9504, 0.5577], ["O", 0.154, 0.8258, 0.0141], ["O", 0.7113, 0.9032, 0.2189], ["O", 0.3595, 0.2891, 0.3885], ["O", 0.0605, 0.5284, 0.4131], ["La", 0.2814, 0.8783, 0.1603], ["O", 0.4419, 0.1042, 0.8218], ["O", 0.5336, 0.7315, 0.8758], ["O", 0.212, 0.4617, 0.2294], ["La", 0.2615, 0.4387, 0.0271], ["La", 0.0583, 0.9518, 0.6794], ["O", 0.9278, 0.064, 0.5948], ["La", 0.2516, 0.2211, 0.2211], ["O", 0.096, 0.1711, 0.7671], ["Al", 0.1777, 0.8143, 0.8673], ["O", 0.8297, 0.3926, 0.646], ["O", 0.2053, 0.5091, 0.6806], ["Al", 0.3988, 0.6848, 0.9356], ["O", 0.6075, 0.9112, 0.4274], ["O", 0.8167, 0.5732, 0.4544], ["La", 0.0343, 0.5142, 0.8055], ["O", 0.8961, 0.8155, 0.6145], ["O", 0.0835, 0.305, 0.3284], ["O", 0.1066, 0.5313, 0.9777], ["O", 0.3361, 0.312, 0.8847], ["O", 0.9336, 0.9014, 0.1228], ["O", 0.6667, 0.3908, 0.106], ["La", 0.6738, 0.4833, 0.5788], ["O", 0.7525, 0.9127, 0.9504], ["O", 0.9015, 0.6224, 0.9119], ["O", 0.1654, 0.7193, 0.2236], ["O", 0.0822, 0.731, 0.7737], ["O", 0.5113, 0.6035, 0.647], ["La", 0.6028, 0.8007, 0.0705], ["La", 0.5713, 0.1868, 0.6927], ["La", 0.516, 0.2822, 0.9876], ["La", 0.0241, 0.6921, 0.0896], ["O", 0.6024, 0.1008, 0.0175], ["Al", 0.3969, 0.243, 0.5221], ["La", 0.7327, 0.4969, 0.9259], ["O", 0.3232, 0.5921, 0.4681], ["Al", 0.1492, 0.2113, 0.6334], ["O", 0.7145, 0.1532, 0.5544], ["Al", 0.4775, 0.0329, 0.0693], ["O", 0.4333, 0.9104, 0.9881], ["O", 0.8795, 0.7189, 0.2522], ["Al", 0.5945, 0.6931, 0.7408], ["La", 0.2148, 0.4243, 0.4858], ["O", 0.7074, 0.3507, 0.4073], ["La", 0.3308, 0.6263, 0.2709], ["O", 0.0495, 0.3005, 0.5801], ["O", 0.624, 0.1348, 0.3208], ["O", 0.3794, 0.8073, 0.3433], ["O", 0.3629, 0.1223, 0.0745], ["O", 0.4328, 0.1069, 0.5462], ["O", 0.8558, 0.1089, 0.0036], ["La", 0.9703, 0.7219, 0.4394], ["O", 0.3914, 0.538, 0.9126], ["O", 0.5668, 0.5573, 0.3422], ["O", 0.5061, 0.3399, 0.5754], ["La", 0.8842, 0.2227, 0.7207], ["La", 0.8552, 0.7688, 0.802], ["Al", 0.8969, 0.9638, 0.9989], ["O", 0.6993, 0.639, 0.0763], ["La", 0.2455, 0.1346, 0.8957], ["O", 0.1391, 0.2536, 0.051], ["O", 0.1622, 0.0844, 0.5458], ["La", 0.947, 0.2909, 0.0604]]}, "run_times": ["r²SCAN and HSE06 on the channel's crystal in our DFT code (8 atoms): 227 s on 16 vCPUs (AMD EPYC).", "melt, quench and vibrations of the glass with PET-MAD, 6 runs (100 atoms): 1,392 to 1,941 s each on 4 vCPUs (AMD EPYC).", "r²SCAN relaxation of the glass in our DFT code, 6 runs (100 atoms): 110 to 1,092 s each on 16 vCPUs (AMD EPYC, Intel Xeon).", "levels of the glass in our DFT code, once with HSE06 and twice with dielectric-dependent PBE0, 6 runs (100 atoms): 223 to 820 s each on 16 vCPUs (AMD EPYC, Intel Xeon).", "melt and quench of the insulator on the channel with PET-MAD, 10 runs (219 atoms): 623 to 1,328 s each on 16 vCPUs (AMD EPYC, Intel Xeon).", "r²SCAN relaxation of the stack in our DFT code, 10 runs (219 atoms): 292 to 923 s each on 16 vCPUs (AMD EPYC, Intel Xeon)."]}